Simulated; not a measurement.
{"film": "amorphous In–Zn oxide (In:Zn = 1:5)", "defect": "one added H", "method": "Plane-wave PAW DFT in VASP 6.6.1, with the potentials In_d, Ga_d_GW, Zn, O and H, at 450 eV, in a periodic amorphous cell of about 72 metal atoms, made self-consistent at the one k-point (¼, ¼, ¼). Each run begins with a rough one in PBEsol, which in a charged cell gives a BRMIX warning, as it starts from neutral atoms. Every run is a single point at a structure that r²SCAN relaxed in our DFT code, in a cell that a learned potential had quenched. A defect's structure is a minimum from a search about one site. It needn't be the lowest there, nor its charge the stable one. The cell has one defect for about 100 O, and a uniform background cancels any charge. Its O are matched to the perfect film's by the least movement, which also names any vacant site, and a distance from the defect is from the nearest of that site and its H. r²SCAN and LAK are meta-GGAs, and HSE06 is a screened hybrid. A quadrupole coupling, as NMR sees it, is C_Q = eQV_zz/h, where V_zz is the largest principal value in size of the electric field gradient at the nucleus, with the atoms at rest and no spin. η is that tensor's asymmetry, from 0 to 1, and near 1 the sign of C_Q means little. Q is 2.85783 for ²H, −25.58 for ¹⁷O, 772 for ¹¹⁵In, 107 for ⁷¹Ga and 122 for ⁶⁷Zn, in mb (Pyykkö, Mol. Phys. 116, 1328, 2018), the last good to 8%. The cores are frozen, so their polarisation is left out. The atoms described are any H, any hydroxyl's O, the nearest metal to any H on metal and, where electrons are trapped, the nearby metal or pair of metals whose spheres gain most s electrons in r²SCAN. Beside an H, those must also match the metals that hold the electrons in our DFT code. If that leaves no O or no metal, the most changed one is added, which is that within 4 Å whose 1s level the defect moves most, up or down. In, Ga and Zn count as bonded to O within 2.65, 2.35 and 2.5 Å, and to H within 2.45, 2.2 and 2.25, and H to O within 1.3.", "film's_making": "The film is modelled by 6 cubic, periodic and stoichiometric cells of 150 atoms, with no surface and no hydrogen of their own. A learned potential cooled each from a melt, at 30 K/ps from 1,900 to 700 K, at no pressure. Most compositions were cooled more slowly, but those like this one then tend to crystallise. 2 more of this film's cells were dropped for beginning to crystallise. r²SCAN relaxed the cells to zero pressure, though a cube keeps a shear stress of about 1 GPa, and aged them: it put a vacancy (neutral, and +2) or a proton at each O, or a hydride beside each metal atom, relaxed, undid that and relaxed again, and kept any form that was over 0.04 eV lower with no O–O or metal–metal bond. A wider search can still find lower ones. A sputtered or ALD film isn't made so, and its structure may differ.", "known_errors": "Against PySCF's r²SCAN with all electrons in 11 small molecules, the gradients at In, Ga and Zn were on average 10 to 12% too small with the usual potentials, and 2 to 4% with semicore ones, which free the next s and p shells. With either they were about 4% too small at O, and 3% too large at H. In four cells of amorphous InGaZnO₄, semicore potentials raised In's by 10%, Ga's by 9% and Zn's by 4%. No value here is corrected for that. In five defects' cells with the usual potentials, a cutoff of 600 eV or four k-points moved an element's in r²SCAN by under 1% on average. No larger cell was tried, and no second code has repeated a film.", "lab_check": "Against seven measured couplings of Zn, Ga and O in crystalline oxides and hydroxides, r²SCAN's median miss was 20%, which misses our bar of 15%, LAK's 20% and HSE06's 18%. r²SCAN's were 20 to 26% too small at three Ga, 43% at the one Zn, and up to 17% too large at three O. With semicore potentials, which we tried afterwards, its median miss was 18%. We found none at In or H, or in a film.", "series": "Quadrupole couplings: added H atoms in amorphous In–Zn oxide (In:Zn = 1:5)", "cell": {"name": "cell 3, site 128", "atoms_with_no_defect": "In12 Zn60 O78", "side_Å": 12.24, "film's_density_g/cm³": 5.92}, "charge": "−1", "hydrogen_is": "H on metal", "atoms_within_4_Å_of_the_defect_or_described_below,_by_their_numbers_in_this_cell,_xyz_in_Å": "H 150: 0.00 0.00 0.00; In 11: -0.36 -1.74 0.30; Zn 46: 1.20 1.14 -0.74; O 105: 1.79 -0.36 -1.77; O 72: 1.93 1.26 1.09; O 98: -0.18 2.41 -0.92; O 140: -2.35 -0.99 -0.61; O 86: -0.41 -1.11 2.35; Zn 31: 2.44 -0.62 1.21; Zn 61: 0.42 2.08 1.92; Zn 56: 0.33 -0.96 -2.81; O 147: -1.57 1.83 1.79; Zn 23: -2.02 2.27 -0.04; O 128: 1.74 -2.40 0.65; O 100: -0.41 -2.55 -1.71; Zn 69: -1.96 0.09 2.53; O 109: -0.98 0.44 -3.13; Zn 47: -2.60 0.12 -2.14; Zn 19: 0.97 -0.32 3.61; Zn 67: -0.75 2.43 -2.82; Zn 63: -2.33 -2.89 -1.24; O 136: -1.97 -3.38 0.75; O 107: 3.94 -0.64 -0.09; O 134: -2.87 2.15 -1.77", "about_this_form": ["This form came from a search for H on metal, which usually isn't the lowest at this charge: in r²SCAN a hydroxyl beside a metal–metal bond is often lower."], "nuclei": [{"nucleus": "²H of atom 150", "is": "an H on metal", "neighbours_(and_how_many_O_each_metal_has)": "In at 1.81 Å (5 O), Zn at 1.81 Å (4 O); nearest O at 2.54 and 2.56 Å", "C_Q_MHz": {"r²SCAN": 0.067, "LAK": 0.069, "HSE06": 0.069}, "η": {"r²SCAN": 0.12, "LAK": 0.12, "HSE06": 0.12}}, {"nucleus": "¹⁷O of atom 86", "is": "the most changed O within 4 Å", "neighbours_(and_how_many_O_each_metal_has)": "Zn at 1.93 Å (4 O), Zn at 1.97 Å (4 O), Zn at 2.03 Å (4 O), In at 2.14 Å (5 O)", "from_the_defect_Å": 2.63, "in_the_perfect_film": "Zn at 1.99 Å (4 O), Zn at 2.00 Å (4 O), Zn at 2.06 Å (4 O), In at 2.08 Å (5 O)", "moved_from_there_Å": 0.19, "in_the_perfect_film_in_r²SCAN": {"C_Q_MHz": -2.52, "η": 0.47}, "C_Q_MHz": {"r²SCAN": -1.43, "LAK": -1.34, "HSE06": -1.51}, "η": {"r²SCAN": 0.96, "LAK": 0.98, "HSE06": 0.91}}, {"nucleus": "¹¹⁵In of atom 11", "is": "the nearest metal to an H on metal", "neighbours": "O at 2.14, 2.17, 2.23, 2.31 and 2.34 Å; H at 1.81 Å; nearest metal Zn at 2.75 Å", "from_the_defect_Å": 1.81, "in_the_perfect_film": "O at 2.08, 2.11, 2.16, 2.23 and 2.28 Å; nearest metal Zn at 2.70 Å", "moved_from_there_Å": 0.24, "in_the_perfect_film_in_r²SCAN": {"C_Q_MHz": 350, "η": 0.67}, "C_Q_MHz": {"r²SCAN": 164, "LAK": 165, "HSE06": 173}, "η": {"r²SCAN": 0.78, "LAK": 0.78, "HSE06": 0.78}}], "other_atoms_within_4_Å": {"columns": "the atom (and its neighbours), its distance from the defect in Å, C_Q in MHz in the perfect film in r²SCAN, the same here in r²SCAN, LAK and HSE06, and η here in r²SCAN", "rows": ["Zn 46 (4 O and 1 H, was 4 O) 1.81 -22.7 -22.6 -22.7 -23.5 0.95", "O 105 (InZn2) 2.54 2.55 3.01 2.76 3.15 0.63", "O 72 (InZn3) 2.56 2.55 2.39 2.31 2.46 0.46", "O 98 (InZn3) 2.59 -1.84 -1.99 -1.92 -2.08 0.75", "O 140 (InZn3) 2.62 -2.15 1.47 1.38 1.56 0.81", "Zn 31 (4 O) 2.79 19.8 21.9 22.3 22.1 0.19", "Zn 61 (4 O) 2.87 14.7 15.7 16.0 -16.3 0.98", "Zn 56 (4 O) 2.99 20.1 18.9 19.3 19.4 0.56", "O 147 (InZn3) 3.00 2.11 2.11 2.01 2.13 0.39", "Zn 23 (4 O) 3.04 -26.4 -25.8 -26.0 -27.1 0.30", "O 128 (In2Zn2) 3.04 2.43 1.79 1.67 1.93 0.12", "O 100 (InZn3) 3.10 -2.19 -2.13 -1.97 -2.25 0.69", "Zn 69 (4 O) 3.20 -13.5 -11.3 -11.5 -11.8 0.31", "O 109 (Zn4) 3.31 -1.64 1.70 1.69 1.69 0.91", "Zn 47 (4 O) 3.37 22.0 24.5 25.0 25.0 0.26", "Zn 19 (4 O) 3.75 -21.1 -20.6 -20.8 -21.4 0.83", "Zn 67 (5 O) 3.79 32.4 33.4 34.2 33.6 0.36", "Zn 63 (4 O) 3.92 -25.7 -21.6 -21.9 -22.8 0.23", "O 136 (InZn3) 3.98 2.63 -2.40 -2.29 -2.50 0.86", "O 107 (In2Zn2) 3.99 -2.13 -2.28 -2.18 -2.38 0.33", "O 134 (InZn4) 4.00 -1.56 -1.44 -1.46 1.52 0.95"]}, "run_times": ["r²SCAN ground state, with core levels and field gradients, in VASP, 2 runs (150 to 151 atoms): 383 to 505 s each on 16 vCPUs (AMD EPYC).", "LAK ground state, with core levels and field gradients, in VASP (151 atoms): 454 s on 16 vCPUs (Intel Xeon).", "HSE06 ground state, with core levels and field gradients, in VASP (151 atoms): 1,895 s on 16 vCPUs (AMD EPYC)."]}